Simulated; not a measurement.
{"formula": "Sc5P3", "space_group": "P6_3/mcm", "property": "relaxed structure and formation energy", "method": {"name": "r²SCAN", "program": "dft", "known_error": "On compounds other than oxides and halides in our tests, it missed measured formation enthalpies by 0.06 eV per atom and volumes by 1.6% on average. Its competing phases and elements may have used one too. Put on one zero, their energies agreed within 0.13 meV per atom in nine of ten, but about one magnetic run in fifty ended in another state."}, "notes": ["A learned potential took the relaxation's first steps, and DFT finished it. No distortion of lower symmetry was looked for, except any that an order of spins or orbitals brings, so the crystal may be unstable against one.", "The hull is built from a list of measured and predicted phases of these elements, in the same method. Most of those were relaxed by a learned potential and then loosely by DFT, which in a few left the potential's cell as it was.", "In our tests the cohesive energies of 22 transition metals missed by 0.4 eV per atom on average, and a compound carries its elements' errors in proportion.", "The states at the Fermi level are averaged over about 0.1 eV.", "A label such as Sc1 counts that element's sites, in the structure's order.", "The formation energy is relative to hcp Sc (ferromagnetic in r²SCAN, unlike the real metal; the moments lower that metal by about 40 meV per Sc atom) and black P (measured enthalpies usually start from red P or else from white P, which lies higher)."], "caution": "Some of these results are doubtful; see the notes after them.", "structure": {"cell": {"a": 7.72, "c": 5.572}, "sites": [["Sc", "4d", "1/3", "2/3", 0], ["Sc", "6g", 0.2516, 0, 0.25], ["P", "6g", 0.616, 0, 0.25]], "relaxed_in": "r²SCAN", "before_relaxation": {"source": "a calculated one, made by putting other elements into a structure from the Materials Project or the Crystallography Open Database and relaxing it with the learned potential PET-OMat", "space_group": "P6_3/mcm", "cell": {"a": 7.723, "c": 5.593}, "sites": [["Sc", "4d", "1/3", "2/3", 0], ["Sc", "6g", 0.2512, 0, 0.25], ["P", "6g", 0.6141, 0, 0.25]]}}, "values": {"formation_energy_eV_per_atom": -1.318, "energy_above_hull_meV_per_atom": 18, "cohesive_energy_eV_per_atom": 5.1, "band_gap_eV": 0.0, "states_at_fermi_level_per_eV_per_atom": 0.65, "unenhanced_sommerfeld_coefficient_mJ_per_K2_per_mol_of_atoms": 1.53, "density_g_per_cm3": 3.67, "volume_Å3_per_atom": 17.97, "magnetic_order": "antiferromagnetic", "kind_of_order_is_decided_in_this_method": false, "net_moment_μB_per_formula_unit": 0.0, "dimensions_of_bonding": 3, "is_polar": false, "nearest_neighbours_Å": {"Sc–P": 2.61}, "neighbours": {"Sc1": "6 P at 2.78 Å and 8 Sc (2 at 2.79 and 6 at 3.25 Å) [ScP₆ octahedron, angles 73 to 97°]", "Sc2": "5 P (2 at 2.61, 1 at 2.81 and 2 at 2.97 Å) and 10 Sc (4 at 3.25, 2 at 3.36 and 4 at 3.40 Å)", "P": "9 Sc at 2.61 to 2.97 Å"}, "lowest_mixture_of_other_formulas": [{"formula": "Sc3P2", "space_group": "Pnma", "share_of_atoms": 0.833, "formation_energy_eV_per_atom": -1.425, "structure_is_from": "the Materials Project"}, {"formula": "Sc3P", "space_group": "Pnma", "share_of_atoms": 0.167, "formation_energy_eV_per_atom": -0.893, "structure_is_from": "the Materials Project"}], "energy_above_that_mixture_meV_per_atom": 18}, "notes_on_the_results": {"notes": ["Through its 6 P, Sc1 shares faces with 8 Sc, edges with 3 Sc, and corners with 18 Sc (Sc–P–Sc 126 to 142°). Through its 5 P, Sc2 shares faces with 4 Sc, edges with 6 Sc, and corners with 16 Sc (Sc–P–Sc 80 to 140°).", "Another structure of this formula, one built by analogy with a form of Sc₅As₃, in space group Pnma, lies 9 meV per atom below the crystal. That structure has a formation energy of −1.327 eV per atom and 18.5 Å³ per atom, and is listed with 32 atoms in its primitive cell. On its own mesh of k-points, that structure's gap is zero in r²SCAN.", "The magnetic order is undecided, since the lowest states are too close to rank with confidence. DFT often gives a metal weak moments that the real one lacks, so this one's may not be real."]}, "run_times": {"relaxation_and_ground_state": ["The learned potential PET-MAD, first guess at the structure, which DFT may not use (16 atoms): 10 s on 4 vCPUs (Intel Xeon).", "r²SCAN single point, 6 runs (16 atoms): from 10 s (36 k-points, spin-polarised) to 44 s (175 k-points, spin-polarised, light settings) on 4 vCPUs (AMD EPYC), summing to 2.2 min.", "r²SCAN single point, 14 runs (spin-polarised): from 9 s (16 atoms, 288 k-points, light settings) to 1.9 min (32 atoms, 144 k-points, light settings) on 16 vCPUs (AMD EPYC), summing to 9.0 min.", "r²SCAN relaxation (16 atoms, 175 k-points, spin-polarised, 6 steps): 22 s on 16 vCPUs (AMD EPYC).", "r²SCAN single point with band energies (16 atoms, 441 k-points, bands at 96 k-points, spin-polarised): 65 s on 16 vCPUs (AMD EPYC).", "Together these used 2.9 vCPU-hours."]}}